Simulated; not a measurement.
{"formula": "WP3O9", "space_group": "Cc", "property": "magnetic ground state among collinear orders", "method": {"name": "r²SCAN+U (U = 3 eV on W)", "program": "dft", "known_error": "On oxides and halides with a U in our tests, it told rightly whether a magnet has a net moment or is an antiferromagnet in 158 of 184, missed measured ordered moments by 0.3 μB on average, and gave an order to 10 of 11 that really have none. Its competing phases and elements may have used one too. Put on one zero, their energies agreed within 0.13 meV per atom in nine of ten, but about one magnetic run in fifty ended in another state."}, "notes": ["The moments are spins alone, and a site's is that within a sphere whose radius is about 0.4 of its atom's shortest bond. That holds only a third to three quarters of a 4d or 5d ion's spin.", "The values with spin–orbit coupling rest on a further run, with no atom moved and the spins started along c. All the others leave it out.", "The gap in r²SCAN+U may be too narrow, but a U on Mo or W can also open a gap in a crystal that is really a metal.", "The magnetic orders were compared without spin–orbit coupling, which is strong on W, and can change which is lowest."], "caution": "Some of these results are doubtful; see the notes after them.", "structure": {"cell": {"a": 13.586, "b": 6.64, "c": 9.646, "beta": 127.06}, "sites": [["W", "4a", 0, 0.2383, 0], ["P", "4a", 0.1435, 0.1034, 0.8269], ["P", "4a", 0.2435, 0.4339, 0.7337], ["P", "4a", 0.3557, 0.0871, 0.6724], ["O", "4a", 0.0376, 0.1195, 0.8344], ["O", "4a", 0.1278, 0.0353, 0.1939], ["O", "4a", 0.1551, 0.4217, 0.0962], ["O", "4a", 0.1728, 0.3214, 0.795], ["O", "4a", 0.2678, 0.0561, 0.0116], ["O", "4a", 0.2663, 0.2692, 0.6355], ["O", "4a", 0.361, 0.4888, 0.3925], ["O", "4a", 0.3913, 0.0194, 0.3322], ["O", "4a", 0.457, 0.1587, 0.6669]], "relaxed_in": "r²SCAN+U (U = 3 eV on W)", "starting_structure": "a calculated one from the Alexandria database"}, "values": {"magnetic_order": "ferromagnetic", "kind_of_order_is_decided_in_this_method": false, "net_moment_μB_per_formula_unit": 3.0, "magnetisation_T": 0.2, "site_moments_μB": {"W": 1.53}, "with_spin_orbit": {"sizes_of_spin_moments_μB": {"W": 1.51}, "net_spin_moment_μB_per_formula_unit": 2.96}, "without_it_on_the_same_k_points": {"sizes_of_spin_moments_μB": {"W": 1.53}, "net_spin_moment_μB_per_formula_unit": 3.0}, "list_of_orders": [{"order": "spins opposed in all of the W–W pairs at 5.47 Å and none at 5.77 Å", "energy_meV_per_magnetic_atom": -0.6}, {"order": "spins opposed in half of the W–W pairs at 5.47 Å and all at 5.77 Å", "energy_meV_per_magnetic_atom": -0.4}, {"order": "spins opposed in all of the W–W pairs at 5.47 Å and half at 5.77 Å", "energy_meV_per_magnetic_atom": -0.4}, {"order": "spins opposed in all of the W–W pairs at 5.47 Å and all at 5.77 Å", "energy_meV_per_magnetic_atom": -0.1}, {"order": "parallel spins", "energy_meV_per_magnetic_atom": 0}]}, "ground_state": {"method": "r²SCAN+U", "program": "dft", "energy_above_hull_meV_per_atom": 0}, "notes_on_the_results": {"notes": ["By their coarse meshes of k-points, the list's energies can be several meV off.", "The lowest orders that were compared lie within 1 meV per magnetic atom of each other, so in this method the crystal would order only below about 10 K, if at all, unless other pairs of spins couple more strongly.", "The magnetic order is undecided, since the lowest states are too close to rank with confidence. One of them has opposed spins and no net moment, and the values are for another.", "No state is clearly lower than this one, of those found from ten collinear starts. The list's distances and energies, per W, are from rougher runs with fewer k-points, on the structure relaxed from parallel spins. With the full k-points, and relaxed only where that promised a gain, the best other state lies 0.6 meV per W lower. That is so slight that parallel spins are shown by convention. The gap depends on the order: in r²SCAN+U and on the same k-points, another state, with opposed spins and no net moment, has a gap that is 0.17 eV wider. In the rougher runs, an opposed order at −0.1 meV per W has a gap in r²SCAN+U that is 0.28 eV wider than parallel spins'. The list leaves out further states, from −0.1 up."]}}